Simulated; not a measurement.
{"series": "The ions of Hf(NMe2)ₙ, in the gas", "what_changes": "the number of NMe2 ligands, n", "about": "These values are gathered from the members' own records, and the series may have further members that aren't given here. A pair of members is compared in the methods that have both. The methods disagree on it if two put it in opposite orders, each by more than any stated margin, and it's otherwise too close to tell if one is within that margin. Signs are counted likewise. A percentage is null where the mean size is within the margin. Agreement between methods doesn't show that they're right.", "quantities": [{"quantity": "the vertical ionisation energy, in eV", "methods_and_checks": ["Single points in PySCF, in a triple-zeta basis with diffuse functions (quadruple zeta for CCSD(T)), on ωB97X-D3(BJ) structures, with a shared spin–orbit shift and, unless the value is vertical, zero-point energy. A member may never have been made. The check that follows covers only the members that are marked as within it. On 24 measured vertical ionisation energies of transition metals' compounds (d⁰ and d¹⁰ halides and oxides, metallocenes and two carbonyls), ωB97M-V is off by a mean of 0.22 eV (2.3%), which passes the limit of 5% that was set beforehand, as do its trends."], "members": [{"member": "Hf(NMe2)", "note": "In the reference determinant of CCSD(T), Hf(NMe2)⁺ at the neutral's structure is a mixture of spins (⟨S²⟩ is 0.48, against 0.00 for a pure singlet), which makes CCSD(T) and B2GP-PLYP-D3(BJ) less sure.", "ωB97M-V": 6.02, "PBE0-D3(BJ)": 6.0, "r²SCAN-D4": 5.97, "B2GP-PLYP-D3(BJ)": 5.98, "CCSD(T)": 6.02}, {"member": "Hf(NMe2)2", "ωB97M-V": 6.07, "PBE0-D3(BJ)": 5.8, "r²SCAN-D4": 5.65, "B2GP-PLYP-D3(BJ)": 5.89, "CCSD(T)": 6.1}, {"member": "Hf(NMe2)3", "ωB97M-V": 5.41, "PBE0-D3(BJ)": 5.42, "r²SCAN-D4": 5.45, "B2GP-PLYP-D3(BJ)": 5.33}, {"member": "Hf(NMe2)4", "ωB97M-V": 7.58, "PBE0-D3(BJ)": 7.06, "r²SCAN-D4": 6.7, "B2GP-PLYP-D3(BJ)": 7.54}], "agreement": {"margin": 0.05, "all methods": {"on_each_member's_sign": {"agree": 4, "disagree": 0}, "on_each_pair's_order": {"agree": 5, "disagree": 1}}, "PBE0-D3(BJ) against ωB97M-V": {"on_each_member's_sign": {"agree": 4, "disagree": 0}, "on_each_pair's_order": {"agree": 5, "disagree": 0, "too_close_to_tell": 1}, "mean_difference": -0.2, "mean_absolute_difference_as_percent_of_the_mean_size": 3.3, "mean_absolute_difference_in_changes_between_members_as_percent_of_their_mean_size": 28.0}, "r²SCAN-D4 against ωB97M-V": {"on_each_member's_sign": {"agree": 4, "disagree": 0}, "on_each_pair's_order": {"agree": 5, "disagree": 0, "too_close_to_tell": 1}, "mean_difference": -0.327, "mean_absolute_difference_as_percent_of_the_mean_size": 5.5, "mean_absolute_difference_in_changes_between_members_as_percent_of_their_mean_size": 47.7}, "B2GP-PLYP-D3(BJ) against ωB97M-V": {"on_each_member's_sign": {"agree": 4, "disagree": 0}, "on_each_pair's_order": {"agree": 5, "disagree": 0, "too_close_to_tell": 1}, "mean_difference": -0.085, "mean_absolute_difference_as_percent_of_the_mean_size": 1.4, "mean_absolute_difference_in_changes_between_members_as_percent_of_their_mean_size": 7.0}, "CCSD(T) against ωB97M-V": {"on_each_member's_sign": {"agree": 2, "disagree": 0}, "on_each_pair's_order": {"agree": 0, "disagree": 0, "too_close_to_tell": 1}, "mean_difference": 0.015, "mean_absolute_difference_as_percent_of_the_mean_size": 0.2, "mean_absolute_difference_in_changes_between_members_as_percent_of_their_mean_size": 60.0}}}, {"quantity": "the adiabatic ionisation energy, in eV", "methods_and_checks": ["Single points in PySCF, in a triple-zeta basis with diffuse functions (quadruple zeta for CCSD(T)), on ωB97X-D3(BJ) structures, with a shared spin–orbit shift and, unless the value is vertical, zero-point energy. A member may never have been made. Each ion has the lowest form that any start reached. Other isomers weren't searched for, and may lie lower. The check that follows covers only the members that are marked as within it. On 23 measured adiabatic ionisation energies of transition metals' compounds (small oxides, carbonyls, Cp compounds and three monofluorides), ωB97M-V is off by a mean of 0.22 eV (2.9%), which passes the limit of 5% that was set beforehand, as do its trends."], "members": [{"member": "Hf(NMe2)", "note": "In the reference determinant of CCSD(T), Hf(NMe2)⁺ is a mixture of spins (⟨S²⟩ is 0.42, against 0.00 for a pure singlet), which makes CCSD(T) less sure.", "ωB97M-V": 5.9, "PBE0-D3(BJ)": 5.9, "r²SCAN-D4": 5.88, "B2GP-PLYP-D3(BJ)": 5.8, "CCSD(T)": 5.93}, {"member": "Hf(NMe2)2", "ωB97M-V": 5.87, "PBE0-D3(BJ)": 5.61, "r²SCAN-D4": 5.44, "B2GP-PLYP-D3(BJ)": 5.72, "CCSD(T)": 5.95}, {"member": "Hf(NMe2)3", "ωB97M-V": 5.23, "PBE0-D3(BJ)": 5.24, "r²SCAN-D4": 5.25, "B2GP-PLYP-D3(BJ)": 5.17}, {"member": "Hf(NMe2)4", "ωB97M-V": 6.95, "PBE0-D3(BJ)": 6.75, "r²SCAN-D4": 6.57, "B2GP-PLYP-D3(BJ)": 6.89}], "agreement": {"margin": 0.05, "all methods": {"on_each_member's_sign": {"agree": 4, "disagree": 0}, "on_each_pair's_order": {"agree": 5, "disagree": 0, "too_close_to_tell": 1}}, "PBE0-D3(BJ) against ωB97M-V": {"on_each_member's_sign": {"agree": 4, "disagree": 0}, "on_each_pair's_order": {"agree": 5, "disagree": 0, "too_close_to_tell": 1}, "mean_difference": -0.113, "mean_absolute_difference_as_percent_of_the_mean_size": 2.0, "mean_absolute_difference_in_changes_between_members_as_percent_of_their_mean_size": 19.5}, "r²SCAN-D4 against ωB97M-V": {"on_each_member's_sign": {"agree": 4, "disagree": 0}, "on_each_pair's_order": {"agree": 5, "disagree": 0, "too_close_to_tell": 1}, "mean_difference": -0.203, "mean_absolute_difference_as_percent_of_the_mean_size": 3.5, "mean_absolute_difference_in_changes_between_members_as_percent_of_their_mean_size": 32.9}, "B2GP-PLYP-D3(BJ) against ωB97M-V": {"on_each_member's_sign": {"agree": 4, "disagree": 0}, "on_each_pair's_order": {"agree": 5, "disagree": 0, "too_close_to_tell": 1}, "mean_difference": -0.0925, "mean_absolute_difference_as_percent_of_the_mean_size": 1.5, "mean_absolute_difference_in_changes_between_members_as_percent_of_their_mean_size": 6.0}, "CCSD(T) against ωB97M-V": {"on_each_member's_sign": {"agree": 2, "disagree": 0}, "on_each_pair's_order": {"agree": 0, "disagree": 0, "too_close_to_tell": 1}, "mean_difference": 0.055, "mean_absolute_difference_as_percent_of_the_mean_size": 0.9, "mean_absolute_difference_in_changes_between_members_as_percent_of_their_mean_size": null}}}, {"quantity": "the adiabatic electron affinity, in eV", "methods_and_checks": ["Single points in PySCF, in a triple-zeta basis with diffuse functions (quadruple zeta for CCSD(T)), on ωB97X-D3(BJ) structures, with a shared spin–orbit shift and, unless the value is vertical, zero-point energy. A member may never have been made. Each ion has the lowest form that any start reached. Other isomers weren't searched for, and may lie lower. The check that follows covers only the members that are marked as within it. On 36 measured adiabatic electron affinities of transition metals' compounds (mostly oxides and carbonyls, with only two halides), ωB97M-V is off by a mean of 0.20 eV (9.8%), which passes the limit of 12% that was set beforehand, as do its trends."], "members": [{"member": "Hf(NMe2)", "note": "The lowest form found of Hf(NMe2)⁻ doesn't hold its electron in ωB97M-V."}, {"member": "Hf(NMe2)2", "note": "In ωB97M-V the anion lies above the neutral and a free electron, so it's at best metastable. Hf(NMe2)2⁻ holds its electron so weakly that more diffuse functions might bind it markedly more.", "ωB97M-V": -0.09, "PBE0-D3(BJ)": 0.09, "r²SCAN-D4": 0.25, "B2GP-PLYP-D3(BJ)": -0.06, "CCSD(T)": -0.06}, {"member": "Hf(NMe2)3", "note": "Hf(NMe2)3⁻ holds its electron so weakly that more diffuse functions might bind it markedly more.", "ωB97M-V": 0.11, "PBE0-D3(BJ)": 0.1, "r²SCAN-D4": 0.08, "B2GP-PLYP-D3(BJ)": 0.21}, {"member": "Hf(NMe2)4", "note": "In ωB97M-V the anion lies above the neutral and a free electron, so it's at best metastable.", "ωB97M-V": -0.72, "PBE0-D3(BJ)": -0.66, "r²SCAN-D4": -0.55, "B2GP-PLYP-D3(BJ)": -0.73}], "agreement": {"margin": 0.05, "all methods": {"on_each_member's_sign": {"agree": 2, "disagree": 1}, "on_each_pair's_order": {"agree": 2, "disagree": 1}}, "PBE0-D3(BJ) against ωB97M-V": {"on_each_member's_sign": {"agree": 2, "disagree": 1}, "on_each_pair's_order": {"agree": 2, "disagree": 0, "too_close_to_tell": 1}, "mean_difference": 0.0767, "mean_absolute_difference_as_percent_of_the_mean_size": 27.2, "mean_absolute_difference_in_changes_between_members_as_percent_of_their_mean_size": 22.9}, "r²SCAN-D4 against ωB97M-V": {"on_each_member's_sign": {"agree": 2, "disagree": 1}, "on_each_pair's_order": {"agree": 2, "disagree": 1}, "mean_difference": 0.16, "mean_absolute_difference_as_percent_of_the_mean_size": 58.7, "mean_absolute_difference_in_changes_between_members_as_percent_of_their_mean_size": 44.6}, "B2GP-PLYP-D3(BJ) against ωB97M-V": {"on_each_member's_sign": {"agree": 3, "disagree": 0}, "on_each_pair's_order": {"agree": 3, "disagree": 0}, "mean_difference": 0.04, "mean_absolute_difference_as_percent_of_the_mean_size": 15.2, "mean_absolute_difference_in_changes_between_members_as_percent_of_their_mean_size": 13.3}}}, {"quantity": "the peak of the total cross section for ionisation by electrons, in Å²", "methods_and_checks": ["The binary-encounter-Bethe (BEB) model, on PySCF's Hartree–Fock orbitals with its threshold moved to DFT's ionisation energy, or on G₀W₀'s levels from ωB97X-D3(BJ). Both have core potentials beyond Ne. On 1 measured peak cross section of a transition metal's compound, BEB on Hartree–Fock's levels is off by 0.30 Å² (2.0%), but that is too few to judge."], "members": [{"member": "Hf(NMe2)", "BEB on Hartree–Fock's levels": 14.5, "BEB on G₀W₀'s levels": 15.9}, {"member": "Hf(NMe2)2", "BEB on Hartree–Fock's levels": 21.1, "BEB on G₀W₀'s levels": 24.0}, {"member": "Hf(NMe2)3", "BEB on Hartree–Fock's levels": 28.1, "BEB on G₀W₀'s levels": 32.3}, {"member": "Hf(NMe2)4", "BEB on Hartree–Fock's levels": 35.7, "BEB on G₀W₀'s levels": 40.8}], "agreement": {"BEB on G₀W₀'s levels against BEB on Hartree–Fock's levels": {"on_each_member's_sign": {"agree": 4, "disagree": 0}, "on_each_pair's_order": {"agree": 6, "disagree": 0}, "mean_difference": 3.4, "mean_absolute_difference_as_percent_of_the_mean_size": 13.7, "mean_absolute_difference_in_changes_between_members_as_percent_of_their_mean_size": 17.6}}}, {"quantity": "the mean static electronic polarisability, in Å³", "methods_and_checks": ["ωB97M-V without its VV10 term, in PySCF, with all electrons in x2c-TZVPPall and diffuse functions. The polarisability is the electronic part alone, from the dipole in small static fields. The check that follows covers only the members that are marked as within it. On 16 measured polarisabilities (of hydrides, halides, three metallocenes and OsO4), ωB97M-V is off by a mean of 0.31 Å³ (3.6%), which passes the limit of 6% that was set beforehand, as do its trends."], "members": [{"member": "Hf(NMe2)", "ωB97M-V": 18.8}, {"member": "Hf(NMe2)2", "ωB97M-V": 22.2}, {"member": "Hf(NMe2)3", "ωB97M-V": 24.3}, {"member": "Hf(NMe2)4", "ωB97M-V": 27.3}]}]}